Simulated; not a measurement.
{"series": "Core levels after adsorption of MeNHNH2 on the metals, nitrides and oxides that meet in selective deposition", "what_changes": "the surface", "about": "These values are gathered from the members' own records, and the series may have further members that aren't given here. A pair of members is compared in the methods that have both. The methods disagree on it if two put it in opposite orders, each by more than any stated margin, and it's otherwise too close to tell if one is within that margin. Signs are counted likewise. A percentage is null where the mean size is within the margin. Agreement between methods doesn't show that they're right.", "quantities": [{"quantity": "shift from free MeNHNH2's N bonded to H, N and C, in eV", "methods_and_checks": ["Plane-wave PAW DFT in VASP 6.6.1, as the difference of total energies with and without a core hole, corrected on a surface for the hole's periodic images. Each functional takes the same structure, which r²SCAN+rVV10 in our DFT code relaxed, mostly from a learned potential's proposal. Each element's binding energies are tied to one measured line, so the functionals' agreement on their size shows little, and it's their changes between members that test them. The runs have a frozen core, and on our test molecules r²SCAN's 2p shifts of Al, Si, P and S were on average 6 to 7% larger than all-electron PySCF's, by up to 0.6 eV, and some metals' were off by as large a share or more. A small shift whose initial- and final-state parts nearly cancel can be off by a larger one. A member with unlike atoms of an element gives the sort that its note names. Unless the quantity names an element, that atom can be of another element from one member to the next, as the one that binds comes first. Outside metals each face has its own zero, its vacuum level, so a change of binding energy between faces includes that of their potentials, and spectra wouldn't show it as it stands. Members can differ in their site and coverage, and their own records have the known errors."], "members": [{"member": "bare Cu(111)", "note": "1s of N in MeNHNH2, bonded to H, N and C, and to Cu of the surface; counted from free MeNHNH2's N bonded to H, N and C; its sort is unchecked against measurements", "r²SCAN": 0.07, "RPBE": -0.15, "PBEsol": 0.06}, {"member": "α-cristobalite SiO₂(101) with 4.9 single silanols per nm²", "note": "1s of N in MeNHNH2 (which has no bond to the surface), bonded to H, N and C; counted from free MeNHNH2's N bonded to H, N and C; its sort is unchecked against measurements", "r²SCAN": 0.58, "HSE06": 0.59, "PBEsol": 0.55}], "agreement": {"margin": 0.1, "all methods": {"on_each_member's_sign": {"agree": 1, "disagree": 0, "too_close_to_tell": 1}, "on_each_pair's_order": {"agree": 1, "disagree": 0}}, "PBEsol against r²SCAN": {"on_each_member's_sign": {"agree": 1, "disagree": 0, "too_close_to_tell": 1}, "on_each_pair's_order": {"agree": 1, "disagree": 0}, "mean_difference": -0.02, "mean_absolute_difference_as_percent_of_the_mean_size": 6.2, "mean_absolute_difference_in_changes_between_members_as_percent_of_their_mean_size": 3.9}}}, {"quantity": "shift from free MeNHNH2's C bonded to 3 H and N, in eV", "methods_and_checks": ["Plane-wave PAW DFT in VASP 6.6.1, as the difference of total energies with and without a core hole, corrected on a surface for the hole's periodic images. Each functional takes the same structure, which r²SCAN+rVV10 in our DFT code relaxed, mostly from a learned potential's proposal. Each element's binding energies are tied to one measured line, so the functionals' agreement on their size shows little, and it's their changes between members that test them. The runs have a frozen core, and on our test molecules r²SCAN's 2p shifts of Al, Si, P and S were on average 6 to 7% larger than all-electron PySCF's, by up to 0.6 eV, and some metals' were off by as large a share or more. A small shift whose initial- and final-state parts nearly cancel can be off by a larger one. A member with unlike atoms of an element gives the sort that its note names. Unless the quantity names an element, that atom can be of another element from one member to the next, as the one that binds comes first. Outside metals each face has its own zero, its vacuum level, so a change of binding energy between faces includes that of their potentials, and spectra wouldn't show it as it stands. Members can differ in their site and coverage, and their own records have the known errors."], "members": [{"member": "bare Cu(111)", "note": "1s of C in MeNHNH2, bonded to 3 H and N; counted from free MeNHNH2's C bonded to 3 H and N; its own record has a doubt; its sort is unchecked against measurements. With a hole in every cell the work function is under 2 eV, so the species probably draws too many electrons.", "r²SCAN": -0.15, "RPBE": -0.39, "PBEsol": -0.22}, {"member": "α-cristobalite SiO₂(101) with 4.9 single silanols per nm²", "note": "1s of C in MeNHNH2 (which has no bond to the surface), bonded to 3 H and N; counted from free MeNHNH2's C bonded to 3 H and N; its sort is unchecked against measurements", "r²SCAN": 0.31, "HSE06": 0.31, "PBEsol": 0.27}], "agreement": {"margin": 0.1, "all methods": {"on_each_member's_sign": {"agree": 2, "disagree": 0}, "on_each_pair's_order": {"agree": 1, "disagree": 0}}, "PBEsol against r²SCAN": {"on_each_member's_sign": {"agree": 2, "disagree": 0}, "on_each_pair's_order": {"agree": 1, "disagree": 0}, "mean_difference": -0.055, "mean_absolute_difference_as_percent_of_the_mean_size": 23.9, "mean_absolute_difference_in_changes_between_members_as_percent_of_their_mean_size": 6.5}}}, {"quantity": "shift from free MeNHNH2's N bonded to 2 H and N, in eV", "methods_and_checks": ["Plane-wave PAW DFT in VASP 6.6.1, as the difference of total energies with and without a core hole, corrected on a surface for the hole's periodic images. Each functional takes the same structure, which r²SCAN+rVV10 in our DFT code relaxed, mostly from a learned potential's proposal. Each element's binding energies are tied to one measured line, so the functionals' agreement on their size shows little, and it's their changes between members that test them. The runs have a frozen core, and on our test molecules r²SCAN's 2p shifts of Al, Si, P and S were on average 6 to 7% larger than all-electron PySCF's, by up to 0.6 eV, and some metals' were off by as large a share or more. A small shift whose initial- and final-state parts nearly cancel can be off by a larger one. A member with unlike atoms of an element gives the sort that its note names. Unless the quantity names an element, that atom can be of another element from one member to the next, as the one that binds comes first. Outside metals each face has its own zero, its vacuum level, so a change of binding energy between faces includes that of their potentials, and spectra wouldn't show it as it stands. Members can differ in their site and coverage, and their own records have the known errors."], "members": [{"member": "bare Cu(111)", "note": "1s of N in MeNHNH2, bonded to 2 H and N, and to Cu of the surface; counted from free MeNHNH2's N bonded to 2 H and N; its sort is unchecked against measurements", "r²SCAN": 0.05, "RPBE": -0.19, "PBEsol": 0.04}, {"member": "α-cristobalite SiO₂(101) with 4.9 single silanols per nm²", "note": "1s of N in MeNHNH2 (which has no bond to the surface), bonded to 2 H and N; counted from free MeNHNH2's N bonded to 2 H and N; its sort is unchecked against measurements", "r²SCAN": 0.76, "HSE06": 0.77, "PBEsol": 0.74}], "agreement": {"margin": 0.1, "all methods": {"on_each_member's_sign": {"agree": 1, "disagree": 0, "too_close_to_tell": 1}, "on_each_pair's_order": {"agree": 1, "disagree": 0}}, "PBEsol against r²SCAN": {"on_each_member's_sign": {"agree": 1, "disagree": 0, "too_close_to_tell": 1}, "on_each_pair's_order": {"agree": 1, "disagree": 0}, "mean_difference": -0.015, "mean_absolute_difference_as_percent_of_the_mean_size": 3.7, "mean_absolute_difference_in_changes_between_members_as_percent_of_their_mean_size": 1.4}}}]}